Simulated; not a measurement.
{"formula": "CuAsO4", "space_group": "C2/m", "property": "self-trapping of a carrier as a small polaron", "of": {"carrier": "hole"}, "method": {"name": "r²SCAN+rVV10 supercell at one k-point, searched from several distortions in PBEsol, with the carrier's self-interaction avoided by taking its energy from an orbital of the distorted, neutral cell and its forces from a run with a twentieth of it, and corrected for the cell's size", "program": "VASP 6.6.1, with our DFT code for the permittivities, and pydefect 0.10.1 for the correction", "known_error": "In 34 cases in oxides and halides, of which only three were free holes, it agreed with measurement on whether a carrier traps itself."}, "notes": ["The remaining notes are on the crystal's structure and ground state.", "In our tests on oxides and fluorides of Cu or Ag that is beyond divalent, the gap in r²SCAN+rVV10 was typically 45 to 65% narrower than HSE06's, which may itself be too wide."], "caution": "Some of these results are doubtful; see the notes after them.", "values": {"trapping_energy_eV": null}, "structure": {"cell": {"a": 9.242, "b": 2.711, "c": 5.917, "beta": 122.2}, "sites": [["Cu", "2a", 0, 0, 0], ["As", "2d", 0, 0.5, 0.5], ["O", "4i", 0.1514, 0, 0.586], ["O", "4i", 0.4394, 0, 0.1384]], "relaxed_in": "r²SCAN+rVV10", "starting_structure": "a calculated one from the Alexandria database"}, "ground_state": {"method": "r²SCAN+rVV10", "program": "our DFT code", "energy_above_hull_meV_per_atom": 95, "magnetic_order": "none"}, "notes_on_the_results": {"notes": ["The supercell has 72 atoms, and its images lie 9.6 Å apart. In that cell, at one mean-value k-point, away from Γ, VASP relaxed five starting distortions with PBEsol, in which none gave a state that counts as trapped, and then the likeliest of them with r²SCAN+rVV10. In r²SCAN+rVV10, at that k-point, the undistorted cell's highest filled orbital is 73% on O and 27% on Cu, counting only what lies within spheres about the atoms. The hole's level is the energy of the highest filled orbital of the distorted, neutral cell.", "Self-trapping energy: not settled, since from one starting structure its level reached the other band edge, which a semilocal gap puts too near, and the method can't follow it there.", "In the lowest localised structure that was reached in r²SCAN+rVV10, by a relaxation that didn't finish, the hole costs 0.82 eV more than a free one at the valence-band top, and its level lies 0.35 eV above that edge. That energy includes anything that the crystal would gain by the same distortion without the hole. These numbers, and the structure below, are only for information and may be wrong.", "47% of its orbital is on one O, with 6% on another O nearby. The first O's 2 bonds to As, of 1.82 Å, lengthen by 0.15 Å. Another bond of 1.82 Å, between one As and one O, shortens by 0.18 Å.", "These energies already include pydefect's correction for the cell's small size, mostly for the ions' polarisation beyond it. It lowers the hole's energy by 0.11 eV and deepens its level by 0.22 eV, but those parts depend on the supercell. The correction uses a high-frequency permittivity of 3.1 to 10.3 by axis, and a static permittivity of 4.5 to 18.0 by axis.", "The remaining notes are on the crystal's structure and ground state.", "Another structure of this formula, one built by analogy with a form of AuAsO₄, in space group C2/c, lies 16 meV per atom below the crystal."]}, "run_times": {"this_property": ["Our DFT code, r²SCAN single point, 2 runs (6 atoms): 6 s (144 k-points) and 8 s (675 k-points) on 4 vCPUs (AMD EPYC).", "Our DFT code, r²SCAN single point with band energies, 3 runs (6 atoms, 400 k-points): from 7 s (bands at 33 k-points) to 16 s (bands at 498 k-points) on 4 vCPUs (AMD EPYC), summing to 31 s.", "Our DFT code, r²SCAN DFPT Γ-point phonons, permittivity and Born charges with their ground state (6 atoms, 400 k-points, further k-points of its own for the field's response): 18 s on 16 vCPUs (AMD EPYC).", "pydefect, finite-size charge corrections, 2 runs: 3 to 4 s each on 4 vCPUs (AMD EPYC)."]}}